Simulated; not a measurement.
{"molecule": "TeEtCl", "what": "The cross section and rate for the ionisation of chloro(ethyl)tellurium by electrons, with its polarisability, in the gas", "formula": "C2H5ClTe", "ligands": {"Et": "ethyl"}, "about": "Each species is calculated as one molecule in vacuum, in its lowest form found. Molecules are chosen to fill series, and some have never been made.", "series": ["The ions of MEtCl, in the gas", "The ions of TeClX, in the gas", "The ions of TeEtX, in the gas", "The ions of TeEt₂₋ₙClₙ, in the gas"], "method": {"structure": "The lowest form found of the neutral, a singlet, from starts that the learned potential OrbMol-v2 proposed. It was relaxed in ωB97X-D3(BJ), in PySCF.", "cross_section": "The binary-encounter-Bethe (BEB) model of Kim and Rudd (Phys. Rev. A 50, 3954), a formula with no fitted constant, on the binding and kinetic energies of Hartree–Fock orbitals from PySCF 2.15.1. Those are in def2-TZVP. The level with the largest share (93%) of the orbital that ωB97X-D3(BJ)'s ion lacks is moved to ωB97M-V's vertical ionisation energy, as is any that lies above that, and the others keep Hartree–Fock's energies, which are often too deep. The rates depend strongly on those levels, so they're rougher than the peak. It's the total over all the ions that a collision gives, but leaves out excitation followed by autoionisation. Orbitals of like energies are listed together. Atoms beyond Ne have that basis uncontracted, and SBKJC core potentials, after Huo and Kim (Chem. Phys. Lett. 319, 576). Ionisation from those cores is left out.", "on_G₀W₀'s_levels": "The same sum, on ωB97X-D3(BJ)'s orbitals in that basis, with their binding energies from PySCF's G₀W₀ (density-fitted, by analytic continuation), and with no level moved. Each estimates a band of the photoelectron spectrum, without spin–orbit coupling, though beyond about 20 eV a real band often breaks up into satellites. Levels that DFT puts deeper than 40 eV only keep DFT's energies, and are marked so. A level's make-up is Löwdin's, in the free atoms' orbitals.", "dipole_and_polarisability": "ωB97M-V without its VV10 term, in PySCF, with all electrons in x2c-TZVPPall and diffuse functions. The polarisability is the electronic part alone, from the dipole in small static fields."}, "checks_against_measurements": ["On 13 measured peak cross sections of main-group molecules (etchants, CO2 and halides of Si, Ga, Ge and Sn), BEB on Hartree–Fock's levels is off by a mean of 1.54 Å² (20.6%), and it misses the limits that were set beforehand (20% in values, 50% in their differences, and 85% of those with the right sign). Its mean signed error is -9.8%, and its largest is 3.71 Å². Its differences between related molecules are 38% off, and 10 of the 11 that are clearly not zero have the right sign. On those 13, BEB on G₀W₀'s levels is off by 22.7%, and misses the limits too. On 7 more (alcohols, oxides of nitrogen and C2H2), which are too few to judge, the two are off by 12.5% and 20.6%, or 16.1% and 19.5% with a rough value for SiMe4.", "The rates, and the cross sections away from the peak, aren't checked.", "On 240 measured photoelectron bands up to 20 eV, of 50 small closed-shell molecules with no metal (matched in order), G₀W₀ is off by a mean of 0.24 eV (1.6%) and at most 1.0 eV, which passes the limit of 3% that was set beforehand. On 58 measured first bands of closed shells, many with heavy atoms, G₀W₀ is off by a mean of 0.15 eV (1.3%) and at most 0.5 eV, which passes the limit of 3% that was set beforehand. Radicals' aren't checked.", "On 16 measured polarisabilities (of hydrides, halides, three metallocenes and OsO4), ωB97M-V is off by a mean of 0.31 Å³ (3.6%), which passes the limit of 6% that was set beforehand, as do its trends. It had no case like this one, so this counts as unchecked."], "vertical_ionisation_energy_eV": {"ωB97M-V": 8.27, "PBE0-D3(BJ)": 8.18, "r²SCAN-D4": 8.1, "B2GP-PLYP-D3(BJ)": 8.21, "CCSD(T)": 8.28}, "Hartree–Fock_orbitals_[binding_eV,kinetic_eV,electrons]": [[8.3, 14.8, 2, "moved to the ionisation energy"], [10.8, 23.0, 2], [12.8, 22.0, 4], [13.2, 22.8, 2], [14.2, 27.1, 2], [14.8, 30.7, 2], [16.1, 24.8, 2], [17.3, 24.1, 2], [20.7, 18.1, 2], [23.9, 29.2, 2], [28.4, 31.8, 2], [29.6, 15.2, 2], [306.1, 435.9, 4]], "BEB_cross_section_Å²": {"10 eV": 0.558, "12 eV": 1.3, "15 eV": 2.96, "20 eV": 6.15, "30 eV": 10.3, "50 eV": 13.4, "70 eV": 13.7, "100 eV": 12.9, "200 eV": 9.78, "500 eV": 5.54, "1000 eV": 3.31}, "its_peak": {"eV": 64, "Å²": 13.7}, "BEB_rate_coefficient_for_Maxwellian_electrons_m³_per_s": {"kT = 2 eV": {"value": 7e-16, "with_the_methods'_highest_and_lowest_ionisation_energies": [7e-16, 7.7e-16]}, "kT = 3 eV": {"value": 4.4e-15, "with_the_methods'_highest_and_lowest_ionisation_energies": [4.4e-15, 4.7e-15]}, "kT = 5 eV": {"value": 2.4e-14, "with_the_methods'_highest_and_lowest_ionisation_energies": [2.4e-14, 2.5e-14]}, "kT = 10 eV": {"value": 1.1e-13, "with_the_methods'_highest_and_lowest_ionisation_energies": [1.1e-13, 1.1e-13]}}, "on_G₀W₀'s_levels": {"G₀W₀_levels_[binding_eV,kinetic_eV,electrons,make-up]": [[8.2, 15.6, 2, "84% Te 5p"], [10.5, 24.3, 2, "31% Cl 3p, 28% C 2p"], [12.0, 22.2, 4, "75% Cl 3p"], [12.7, 24.5, 2, "42% Cl 3p, 22% C 2p"], [13.4, 26.3, 2, "43% C 2p, 34% H 1s"], [13.8, 30.6, 2, "68% C 2p"], [15.0, 24.8, 2, "59% C 2p, 24% H 1s"], [16.0, 24.2, 2, "63% C 2p, 29% H 1s"], [18.9, 22.1, 2, "39% Te 5s"], [21.2, 26.9, 2, "28% C 2s, 23% H 1s"], [24.6, 32.4, 2, "52% C 2s, 23% H 1s"], [25.1, 14.8, 2, "69% Cl 3s"], [280.0, 435.5, 4, "99% C 1s", "DFT's"]], "BEB_cross_section_Å²": {"10 eV": 0.595, "12 eV": 1.4, "15 eV": 3.48, "20 eV": 7.06, "30 eV": 11.7, "50 eV": 14.8, "70 eV": 15.1, "100 eV": 14.1, "200 eV": 10.6, "500 eV": 5.98, "1000 eV": 3.56}, "its_peak": {"eV": 62, "Å²": 15.1}, "BEB_rate_coefficient_for_Maxwellian_electrons_m³_per_s": {"kT = 2 eV": 8e-16, "kT = 3 eV": 5.1e-15, "kT = 5 eV": 2.7e-14, "kT = 10 eV": 1.2e-13}, "agreement": "Its first level, at 8.17 eV, is 1% below ωB97M-V's vertical ionisation energy without its spin–orbit shift. Its peak is 10% above that on Hartree–Fock's levels, and its rate at kT = 3 eV is 14% above theirs."}, "in_ωB97M-V": {"dipole_moment_D": 2.54, "mean_polarisability_Å³": 12.0}, "atoms_in_ωB97X-D3(BJ)_Å": "Te 0.000 0.000 0.000; C -1.226 2.686 0.813; C -0.179 2.113 -0.129; H -2.218 2.291 0.584; H -0.992 2.435 1.849; H -1.259 3.776 0.728; H 0.814 2.521 0.057; H -0.425 2.297 -1.180; Cl 0.759 0.024 2.204", "run_times": ["ωB97X-D3(BJ) relaxations of a neutral species, with its vibrations, and its single points in four functionals and with spin–orbit coupling, and its ions at that structure, its Hartree–Fock orbitals and its dipole in small fields, in PySCF (9 atoms): 566 s on 4 vCPUs (AMD EPYC).", "ωB97X-D3(BJ) single points of a neutral and its cation, with the neutral's Hartree–Fock orbitals and G0W0 levels, in PySCF (9 atoms): 38 s on 4 vCPUs (Intel Xeon)."]}